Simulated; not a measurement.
{"formula": "LaRhPdSn", "space_group": "P-6m2", "property": "Mössbauer parameters", "of": {"nucleus": "119Sn"}, "method": {"name": "r²SCAN", "program": "dft", "known_error": "In our tests its isomer shifts missed 27 measured ones by 0.12 mm/s on average, and its splittings were typically a quarter off, and too large for tin(II)."}, "notes": ["The parameters are for atoms at rest. Velocities are for the γ ray of 23.87 keV. The splitting has the sign of eQVzz, for the excited level's tabulated quadrupole moment Q of −132 mb (Stone, IAEA, INDC(NDS)-0833, 2021).", "The isomer shift is against CaSnO₃ or SnO₂, from the density at the nucleus by a straight line that is fitted to the measured shifts of 27 sites. How well it ranks similar crystals hasn't been tested.", "Spin–orbit coupling is left out, which can move the gradients at and beside Sn. In our tests it moved some heavy elements' by next to nothing, and Bi's in Bi₂Se₃ by over half."], "values": {"sites": {"Sn": {"isomer_shift_mm_per_s": 1.66, "quadrupole_splitting_mm_per_s": -1.39, "Vzz_1e21_V_per_m2": 16.8, "asymmetry": 0, "Vzz_axis": "along c"}}}, "structure": {"cell": {"a": 4.581, "c": 9.542}, "sites": [["La", "1a", 0, 0, 0], ["La", "1d", "1/3", "2/3", 0.5], ["Rh", "2g", 0, 0, 0.3139], ["Pd", "2h", "1/3", "2/3", 0.1724], ["Sn", "2i", "2/3", "1/3", 0.2583]], "relaxed_in": "r²SCAN", "starting_structure": "a calculated one from the Open Quantum Materials Database"}, "ground_state": {"method": "r²SCAN", "program": "dft", "energy_above_hull_meV_per_atom": 43, "magnetic_order": "none"}, "notes_on_the_results": {"notes": ["By Löwdin's projections, Sn's valence shell holds 1.35 s and 2.81 p electrons, of which the p orbital along the axis of Vzz holds 0.85 electrons, and the two across it 0.98 each on average. These counts move charge from anions to cations, so they compare only between sites with like neighbours, and to about 0.03 electron. In our tests an imbalance of under 0.2 electron followed the gradient poorly. In a few test crystals an s electron was worth about +3.6 mm/s of shift, and a p electron −0.4."]}, "run_times": {"this_property": ["r²SCAN single point with electric field gradients (8 atoms, 2,916 k-points): 25 s on 16 vCPUs (Intel Xeon).", "r²SCAN single point with electric field gradients (8 atoms, 1,372 k-points): 78 s on 4 vCPUs (Intel Xeon).", "r²SCAN single point (8 atoms, 726 k-points): 51 s on 4 vCPUs (Intel Xeon).", "Together these used 15 vCPU-minutes."]}}